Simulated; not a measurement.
{"formula": "SrSnS3", "space_group": "Pnma", "property": "point defect", "of": {"defect": "F on S's site", "site": ["S", "4c", 0.2039, 0.25, 0.785]}, "method": {"name": "r²SCAN supercell at one k-point, searched from several starting structures in PBEsol, corrected for its size, and set against HSE06's band edges", "program": "VASP 6.6.1, with our DFT code for the band edges and the permittivity, and pydefect 0.10.1 for the correction"}, "notes": ["F₂ is taken as no richer than at 1000 K and 1 bar, and all else is at 0 K.", "Only the nearest neighbours are listed, so longer bonds may be left out.", "The remaining notes are on the crystal's structure and ground state.", "The gap in r²SCAN is typically 20 to 30% too narrow, by our tests."], "caution": "Some of these results are doubtful; see the notes after them.", "values": {"host_band_gap_eV": 1.61, "stable_charges": null, "transition_levels": [{"charges": "+1/0", "above_valence_band_eV": null, "below_conduction_band_eV": null}, {"charges": "0/-1", "above_valence_band_eV": null, "below_conduction_band_eV": null}], "formation_energy_with_fermi_level_at_valence_band_top_eV": {"+1": 0.14, "0": null, "-1": 2.93}, "formation_energy_with_fermi_level_in_mid_gap_eV": null, "growth_for_these_energies": {"favours_the_defect": "most", "chemical_potentials_from_elements_at_0_K_eV": {"F": -4.21, "S": -0.49}, "in_equilibrium_with": ["solid SnS₂ from the Materials Project", "solid Sr₂SnS₄ (structure by analogy)", "solid Sn₂S₃ from the Materials Project", "solid Sr₂SnS₃F₂ from the Materials Project"]}, "unpaired_electrons": {"+1": 0, "0": 1, "-1": 0}}, "structure": {"cell": {"a": 8.336, "b": 3.888, "c": 14.179}, "sites": [["Sr", "4c", 0.0754, 0.25, 0.1769], ["Sn", "4c", 0.3278, 0.25, 0.9422], ["S", "4c", 0.2039, 0.25, 0.785], ["S", "4c", 0.3472, 0.25, 0.5047], ["S", "4c", 0.4737, 0.25, 0.1043]], "relaxed_in": "r²SCAN", "starting_structure": "a calculated one from the Materials Project"}, "ground_state": {"method": "r²SCAN", "program": "our DFT code", "energy_above_hull_meV_per_atom": 4, "magnetic_order": "none"}, "notes_on_the_results": {"notes": ["Charges from +1 to −1 were calculated, in a supercell of 80 atoms whose images lie 11.4 Å apart. There, at one mean-value k-point, away from Γ, VASP relaxed 14 defect structures with PBEsol, and then, with r²SCAN, the best at each charge that the defect held. A relaxation stops, often at its first step in the second functional, once it is predicted to gain under 4 meV more in the first or 8 meV in the second, and that gain is counted. One that runs out of steps may have up to 50 meV left. The size correction (after Kumagai and Oba) uses a static permittivity of 14 to 20 by axis. Of three sites it is on the one that is lowest at a charge of +1, by 0.02 and 0.09 eV in PBEsol. Its other charges were started only there, and on another site its levels may differ.", "Aligned by the mean electrostatic potential, HSE06's valence-band top lies 0.36 eV below r²SCAN's, and its conduction-band bottom 0.12 eV above r²SCAN's, whose gap is 1.12 eV with the supercell's settings. These values leave out spin–orbit coupling, which hardly changes the ground state's gap. Unless it is said below, a deep level stays put while those edges move, so its depth changes by that edge's shift.", "At a charge of +1, it has 1 Sn at 2.20 Å and 2 Sr at 2.72 Å, where S had 1 Sn at 2.46 Å and 4 Sr at 3.08 Å (of which 2 Sr are now 3.78 Å away), and lies 0.7 Å off the site. At a charge of −1, it has 2 Sr at 2.35 Å and 1 Sn at 2.69 Å, where S had 1 Sn at 2.46 Å and 4 Sr at 3.08 Å (of which 2 Sr are now 4.01 Å away), and lies 1.1 Å off the site. At a charge of 0 the defect has the localised electron. 34% of its orbital is on one Sn, with 44% in all on four S nearby. The Sn's bond to F, of 2.20 Å, lengthens by 0.31 Å, and its 5 bonds to S, of 2.54 to 2.59 Å, lengthen by between 0.07 and 0.14 Å.", "These energies put the crystal 4 meV per atom above its competing phases of other formulas, which is within the functional's error, so it is taken as level with them, which narrows the chemical potentials' range or fixes them.", "The following capture's numbers are only for information, and aren't settled, since the energy of one of its two charges isn't. At a charge of 0 the defect can capture a hole from the valence-band top, which frees 1.35 eV. The atoms then move, by 8.8 amu^½ Å in mass-weighted distance, and give 0.67 eV to phonons, so the emission peaks at 0.68 eV. Of that relaxation, 0.12 eV is the correction for the cell's size, mostly for the ions' polarisation beyond it. The motion and its forces are only those within the cell. By the forces that set off that motion, the phonons' mean energy is 27 meV, and so the Huang–Rhys factor is 25. That makes the band 0.31 eV wide at half its height in the cold, and 0.46 eV at 300 K. The two states' parabolas cross 0.17 eV up, which is the classical barrier to capture without light. Any error in HSE06's gap passes into these energies.", "At a charge of 0 the electron is loosely trapped. In our tests such ones came out up to 1.1 eV deeper than in HSE06, so that charge's energy and levels aren't settled. That charge may be the lowest in mid-gap, so the energy there isn't settled.", "These numbers aren't settled, and are only for information. The charges that came out stable are +1, 0 and −1. With the Fermi level at the valence-band top, the formation energy came out at 1.48 eV at a charge of 0. A localised carrier's energy is from an orbital of the distorted cell without it, and moves with its band edge from r²SCAN to HSE06. Counted from the valence-band top, the runs put the level (+1/0) at 1.35 eV and the level (0/−1) at 1.45 eV. In mid-gap the formation energy came out at 0.94 eV."], "on_the_method": {"known_error": "Twenty donors' levels were 0.15 eV from measured ones on average, but the seven deeper than 0.1 eV were 0.4 off and the worst 1.4; formation energies were 0.5 eV off for Schottky and Frenkel pairs, nearly all in halides, and a like calculation of neutral oxygen vacancies was 0.8 eV off."}}, "run_times": {"this_property": ["Our DFT code, r²SCAN single point (20 atoms, 24 k-points): 17 s on 4 vCPUs (AMD EPYC).", "Our DFT code, HSE06 single point with band energies (20 atoms, 32 k-points, bands at 4 k-points): 2.6 min on 32 vCPUs (AMD EPYC).", "Our DFT code, r²SCAN single point with band energies (20 atoms, 42 k-points, bands at 4 k-points): 23 s on 4 vCPUs (AMD EPYC).", "Our DFT code, r²SCAN DFPT Γ-point phonons, permittivity and Born charges with their ground state (20 atoms, 60 k-points, further k-points of its own for the field's response): 1.7 min on 16 vCPUs (AMD EPYC).", "pydefect, finite-size charge corrections, 16 runs: 2 to 4 s each on 4 vCPUs (AMD EPYC), summing to 43 s.", "Its runs, timed or not, include those on the perfect crystal, and any on an element, but not those behind its hull of competing phases."]}}